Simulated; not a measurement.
{"formula": "Cs3La2ErTe6", "space_group": "C2/m", "property": "relaxed structure and formation energy", "method": {"name": "r²SCAN+rVV10", "program": "our DFT code"}, "notes": ["A learned potential took the relaxation's first steps, and DFT finished it. No distortion of lower symmetry was looked for, except any that an order of spins or orbitals brings, so the crystal may be unstable against one.", "The values with spin–orbit coupling rest on a further run, with no atom moved. All the others leave it out. In our tests on six compounds, our DFT code and VASP differed by 0.01 eV per atom on average in the coupling's effect on the formation energy.", "The hull is built from a list of measured and predicted phases of these elements, in the same method. Most of those were relaxed by a learned potential and then loosely by DFT, which in a few left the potential's cell as it was.", "A label such as Cs1 counts that element's sites, in the structure's order.", "The formation energy is relative to bcc Cs, double hcp La, hcp Er (taken without spin, though weak 5d moments would lower that metal by about 20 meV per atom in r²SCAN with 4f frozen) and trigonal Te.", "Our list of phases has no other structure of this formula, so none was compared.", "Er is calculated as trivalent, with its 4f electrons held in the core, so their moment and levels are left out. Its PAW file is pslibrary's, regenerated with an added f projector that was set by agreement with VASP.", "Holding 4f in the core leaves false steps in formation energy from one lanthanide to the next. The energy above the hull mostly cancels these steps. A frozen 4f shell overstates the lanthanides' contraction. In our r²SCAN tests against measured cells, insulators' volumes were typically 2% too large with Pr or Nd and 1 to 2% too small with Dy to Tm, against 0.5% too large with Y, La or Lu.", "The gap in r²SCAN+rVV10 is typically 20 to 30% too narrow, by our tests.", "With spin–orbit coupling a gap in r²SCAN+rVV10 is usually too narrow, so it needn't be nearer the real one than the gap without.", "Its values with spin–orbit coupling are our DFT code's without it, plus the changes that VASP finds in r²SCAN, since our DFT code can't add it with our PAW files that hold 4f electrons in the core."], "values": {"formation_energy_eV_per_atom": -1.714, "energy_above_hull_meV_per_atom": 6, "band_gap_eV": 1.78, "gap_is_direct": false, "least_direct_gap_eV": 2.16, "density_g_per_cm3": 5.4, "volume_Å3_per_atom": 41.26, "magnetic_order_without_4f_moments": "none", "formation_energy_with_spin_orbit_eV_per_atom": -1.701, "band_gap_with_spin_orbit_eV": 1.52, "least_direct_gap_with_spin_orbit_eV": 2.06, "dimensions_of_bonding": 3, "is_polar": false, "nearest_neighbours_Å": {"Er–Te": 3.09, "La–Te": 3.23, "Cs–Te": 3.77}, "neighbours": {"Cs1": "6 Te (4 at 3.77 and 2 at 3.87 Å)", "Cs2": "6 Te (2 at 3.77, 2 at 3.79 and 2 at 3.84 Å)", "La": "6 Te (2 at 3.23 and 4 at 3.24 Å) [LaTe₆ octahedron, angles 83 to 94°]", "Er": "6 Te (4 at 3.09 and 2 at 3.10 Å) [ErTe₆ octahedron]", "Te1": "1 Er at 3.10 Å, 2 La at 3.24 Å and 3 Cs (2 at 3.79 and 1 at 3.87 Å)", "Te2": "1 Er at 3.09 Å, 2 La at 3.23 and 3.24 Å and 3 Cs (2 at 3.77 and 1 at 3.84 Å)"}, "lowest_mixture_of_other_formulas": [{"formula": "CsLaTe2", "space_group": "R-3m", "share_of_atoms": 0.667, "formation_energy_eV_per_atom": -1.759, "structure_is_by_analogy": true}, {"formula": "CsErTe2", "space_group": "R-3m", "share_of_atoms": 0.333, "formation_energy_eV_per_atom": -1.641, "structure_is_by_analogy": true}], "energy_above_that_mixture_meV_per_atom": 6}, "structure": {"cell": {"a": 8.035, "b": 13.917, "c": 9.251, "beta": 106.85}, "sites": [["Cs", "2a", 0, 0, 0], ["Cs", "4g", 0, 0.3287, 0], ["La", "4h", 0, 0.1662, 0.5], ["Er", "2d", 0, 0.5, 0.5], ["Te", "4i", 0.2463, 0, 0.697], ["Te", "8j", 0.2246, 0.3402, 0.6947]], "relaxed_in": "r²SCAN+rVV10", "before_relaxation": {"source": "a calculated one from the Alexandria database", "space_group": "C2/m", "cell": {"a": 8.121, "b": 14.068, "c": 9.327, "beta": 106.9}, "sites": [["Cs", "2a", 0, 0, 0], ["Cs", "4g", 0, 0.3305, 0], ["La", "4h", 0, 0.1663, 0.5], ["Er", "2d", 0, 0.5, 0.5], ["Te", "4i", 0.2443, 0, 0.694], ["Te", "8j", 0.2246, 0.3396, 0.6928]]}}, "notes_on_the_results": {"notes": ["Through its 6 Te, La shares edges with 3 La and 3 Er. Through its 6 Te, Er shares edges with 6 La. That count leaves out Cs.", "No moments survive from a start with parallel spins.", "The band gap is indirect, from Γ to the zone-boundary point k = (0, 1, 0). The least direct gap lies at a point near k = (0.5, 0.35, −0.46). Here k is in the reciprocal axes of the conventional cell.", "In VASP's r²SCAN, the gap with spin–orbit coupling is 1.56 eV, against 1.83 eV without it. Its band edges weren't searched for again with spin–orbit coupling, so its gap with that may be too wide."], "on_the_method": {"known_error": "On compounds with a large volume per atom in our tests, it missed measured formation enthalpies by 0.06 eV per atom and volumes by 1.7% on average. Its competing phases and elements may have used any of our builds. Put on one zero, their energies agreed within 0.13 meV per atom in nine of ten, but about one magnetic run in fifty ended in another state."}}, "run_times": {"relaxation_and_ground_state": ["The learned potential PET-OMat, first guess at the structure, which DFT may not use (12 atoms): 7 s on 4 vCPUs (AMD EPYC).", "Our DFT code, r²SCAN+rVV10 single point (12 atoms, 3×3×3 k-mesh, spin-polarised): 36 s on 4 vCPUs (Intel Xeon).", "Our DFT code, r²SCAN+rVV10 relaxation, 2 runs (12 atoms): 16 s (100 k-points, 2 steps) and 18 s (3×3×3 k-mesh, 6 steps) on 16 vCPUs (Intel Xeon).", "Our DFT code, r²SCAN+rVV10 single point with band energies, 3 runs (12 atoms, 3×3×3 k-mesh): from 20 s (bands at 59 k-points) to 21 s (bands at 34 k-points) on 16 vCPUs (Intel Xeon), summing to 61 s."]}}